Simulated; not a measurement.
{"material": "amorphous Si₆₀P₃₀Al₁₀ oxide", "nominal_atomic_percent": {"Al": 3.23, "O": 67.74, "P": 9.68, "Si": 19.35}, "how_its_cells_were_made": "The learned potential PET-MAD-S 1.6 cooled 6 melts of about 99 atoms (starting temperature 4100 to 4500 K) at 89 to 99 K/ps, with its pressure corrected to DFT's, to 45% of their starting temperature, and then to 300 K in a few ps. VASP, in r²SCAN+rVV10 without spin, then relaxed each glass's atoms and volume at 0 K. Springs kept the hot anions from pairing. So fast a quench leaves more disorder than a real glass has, and the composition may really crystallise or unmix.", "cell": "Number 1 of 6. One cell's values scatter about the glass's.", "atoms_in_the_cell": {"Al": 3, "O": 65, "P": 9, "Si": 19}, "structure": {"method": "A learned potential's quench, last relaxed in r²SCAN+rVV10 by our DFT code.", "cubic_cell_side_angstrom": 11.169, "positions_angstrom": {"Al": [[5.98, 7.82, 8.77], [4.82, 1.17, 6.79], [9.02, 5.86, 4.22]], "O": [[2.81, 5.35, 9.72], [10.47, 3.38, 2.8], [6.08, 6.59, 1.55], [3.81, 0.18, 7.88], [8.34, 1.79, 8.95], [4.88, 9.02, 8.03], [1.43, 10.99, 4.95], [8.18, 9.45, 6.57], [9.33, 0.54, 2.31], [8.7, 6.55, 1.05], [10.1, 10.21, 0.52], [8.79, 9.24, 2.49], [8.15, 11.08, 4.63], [3.67, 6.37, 0.57], [7.22, 4.42, 0.67], [1.23, 9.42, 7.04], [7.07, 7.31, 7.58], [8.52, 7.04, 5.37], [10.77, 5.21, 0.96], [10.37, 2.69, 8.13], [2.84, 1.97, 0.38], [6.23, 8.46, 5.35], [10.72, 2.0, 4.91], [5.0, 6.55, 9.53], [4.58, 8.76, 0.49], [3.03, 5.07, 7.14], [8.82, 0.64, 6.87], [6.07, 1.73, 7.93], [0.29, 9.18, 9.57], [3.8, 9.09, 4.99], [4.36, 0.39, 1.76], [4.09, 2.64, 6.3], [6.9, 3.91, 9.1], [10.21, 6.44, 3.07], [3.72, 2.67, 2.8], [6.46, 10.43, 0.78], [11.14, 10.17, 2.81], [9.9, 0.09, 9.36], [4.92, 10.6, 9.98], [6.76, 1.04, 2.68], [2.67, 4.18, 4.7], [4.19, 5.18, 2.78], [1.53, 2.97, 6.75], [0.12, 0.56, 7.36], [0.35, 2.77, 0.51], [6.63, 8.76, 10.11], [9.71, 4.39, 4.95], [5.68, 9.93, 3.33], [0.97, 0.35, 10.71], [2.01, 7.36, 4.41], [0.69, 4.83, 8.35], [6.34, 2.16, 10.48], [2.77, 9.53, 9.22], [2.42, 9.49, 3.01], [7.72, 5.3, 3.18], [4.82, 4.4, 10.76], [1.78, 7.26, 8.3], [10.99, 7.72, 0.99], [1.86, 0.83, 2.54], [4.07, 7.75, 2.92], [10.28, 10.16, 5.57], [8.48, 2.49, 3.92], [5.4, 11.1, 5.7], [1.74, 4.29, 2.23], [1.56, 2.53, 9.33]], "P": [[9.94, 3.06, 4.25], [6.95, 2.3, 8.99], [10.23, 6.6, 1.54], [8.86, 10.63, 5.91], [4.1, 10.13, 8.72], [4.1, 5.73, 10.42], [2.98, 8.32, 3.89], [9.79, 10.2, 2.03], [5.64, 9.52, 11.0]], "Si": [[0.71, 3.21, 8.11], [6.35, 3.82, 10.68], [3.2, 1.47, 1.87], [2.05, 5.68, 8.27], [5.32, 9.71, 4.9], [1.45, 8.82, 8.51], [0.54, 10.67, 6.27], [3.05, 4.11, 3.15], [7.45, 5.72, 1.69], [7.51, 7.94, 6.18], [4.53, 6.54, 1.98], [2.88, 3.69, 6.21], [1.41, 1.91, 10.8], [1.39, 10.7, 3.36], [9.84, 1.15, 8.12], [5.8, 11.01, 2.18], [0.28, 3.92, 1.64], [10.93, 10.52, 10.33], [8.2, 1.0, 3.38]]}}, "density": {"method": "The volume that VASP's r²SCAN+rVV10 gave after the learned potential's quench.", "known_error": "It was 4% from the measured density (root mean square) in 45 oxide glasses and dense films.", "g_per_cm3": 2.3}, "thermal_conductivity": {"method": "Calculated by the harmonic theory of Allen and Feldman, in r²SCAN+rVV10 without spin, by our plane-wave PAW DFT code. That relaxed the cell's atoms again at its volume, to 0.003 eV/Å, and found its force constants by perturbation theory, at 500 eV and Γ. They were interpolated to 4×4×4 wavevectors, with the long-ranged forces of the Born charges. A mode's diffusivity sums its couplings to the others by the heat flux, and we gave that sum's delta function a Gaussian's standard deviation of 1.6 meV, which is four spacings of the lower half of the modes. The modes have Bose–Einstein statistics, and the structure is frozen at every temperature. Anharmonicity, the long free paths of sound waves, any electrons' heat and a film's interfaces are left out.", "known_error": "It usually reads low, and it failed its check on films. For about 55 bulk oxide glasses at room temperature, it gave a median 0.8 of the measured value, and 0.65 to 1.1 for eight in ten. About a quarter of those were measured as diffusivities, which we multiplied by our own heat capacities. For 19 oxide and nitride films the median was 0.8 too, but that range was 0.5 to 1.6, and it predicted the changes between one laboratory's films no better than assuming none. In–Zn and In–Ga–Zn oxides read 0.45 to 0.75, and no oxide of Hf or Zr could be checked. Other temperatures are nearly unchecked, and the cold values can be much lower still, as Si₃N₄'s was at 100 K.", "at_300_k_w_per_m_k": 0.841, "along_x_y_and_z_at_300_k_w_per_m_k": [0.749, 0.835, 0.938], "by_temperature_w_per_m_k": {"100 K": 0.44, "150 K": 0.596, "200 K": 0.704, "250 K": 0.782, "300 K": 0.841, "400 K": 0.922, "500 K": 0.974, "600 K": 1.01}}, "dielectric_response": {"method": "Perturbation theory in r²SCAN+rVV10 by our DFT code, on a shifted 2×2×2 mesh, with the ions' part from the harmonic modes at Γ. One soft mode can dominate that part in a cell.", "known_error": "These weren't themselves checked against measurements. In 356 oxide cells both constants were a median 2% above those of a method in VASP, whose static constant erred by about 25% against measured oxides. That one was 1.6 to 1.8 times too high for five of nine films with much La or Zr, and only 0.4 to 0.6 of the four highest measured constants, those of Nb₂O₅, SrTa₂O₆, LaLuO₃ and a bismuth borate.", "electronic_dielectric_constant": 2.19, "static_dielectric_constant": 4.14, "mean_born_charges_e": {"Al": 2.77, "O": -1.56, "P": 3.37, "Si": 3.3}}, "run_times": ["r²SCAN+rVV10 relaxation, perturbation theory with a field and Allen–Feldman sums in our DFT code (96 atoms): 312 s on 16 vCPUs (AMD EPYC)."]}